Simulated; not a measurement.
{"formula": "YBiO3", "space_group": "Pnma", "property": "band gap", "method": {"name": "HSE06, without phonons or spin–orbit coupling, but for the values that name the coupling", "program": "dft", "known_error": "In our tests on 56 compounds of Tl, Pb or Bi, HSE06 without spin–orbit coupling missed the measured gap by 0.5 eV on average, and was usually too wide."}, "notes": ["The change that spin–orbit coupling makes to the gap is from HSE06 made self-consistent with it.", "In our tests on 16 gaps under 4 eV, HSE06 with the coupling was 0.2 eV narrower than measured on average, and it can be 1 eV narrower in an ionic crystal."], "structure": {"cell": {"a": 6.233, "b": 8.395, "c": 5.755}, "sites": [["Y", "4a", 0, 0, 0], ["Bi", "4c", 0.0302, 0.25, 0.4875], ["O", "4c", 0.4486, 0.25, 0.6484], ["O", "8d", 0.1798, 0.567, 0.6638]], "relaxed_in": "r²SCAN", "starting_structure": "a calculated one from the Alexandria database"}, "values": {"band_gap_eV": 3.94, "gap_type": "direct", "valence_top_at": "Γ", "conduction_bottom_at": "Γ", "least_direct_gap_eV": 3.94, "band_gap_with_spin_orbit_eV": 3.56, "least_direct_gap_with_spin_orbit_eV": 3.56}, "measured": ["Measured on YBiO3 (defective fluorite-type cubic, Fm-3m): smallest direct gap 3.6 eV (film, spectroscopic ellipsometry and optical transmission)."], "ground_state": {"method": "r²SCAN", "program": "dft", "energy_above_hull_meV_per_atom": 53, "band_gap_eV": 3.35, "band_gap_with_spin_orbit_eV": 2.95, "magnetic_order": "none"}, "run_times": {"this_property": ["HSE06 single point with band energies (20 atoms, 24 k-points, bands at 5 k-points): 32 s on 16 vCPUs (AMD EPYC).", "HSE06 single point (20 atoms, 18 k-points): 11 s on 16 vCPUs (AMD EPYC).", "HSE06+SOC single point (20 atoms, 18 k-points): 82 s on 16 vCPUs (AMD EPYC).", "Together these used 33 vCPU-minutes."]}}